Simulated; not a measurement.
{"formula": "Li2AgPuCl6", "space_group": "R3", "property": "relaxed structure and formation energy", "method": {"name": "r²SCAN+U (U = 1 eV on Pu)", "program": "dft", "known_error": "On 18 oxides and halides of Np and Pu in our tests, each left out of the fit of its elements' energies, it missed measured formation enthalpies by 0.04 eV per atom on average, but, partly against estimated enthalpies, it put some halides 0.05 to 0.27 too low."}, "notes": ["A learned potential took the relaxation's first steps, and DFT finished it. No distortion of lower symmetry was looked for, except any that an order of spins or orbitals brings, so the crystal may be unstable against one.", "The values with spin–orbit coupling rest on a further run, with no atom moved and the spins started along c. All the others leave it out.", "The hull is built from a list of measured and predicted phases of these elements, in the same method. Most of those were relaxed by a learned potential and then loosely by DFT, which in a few left the potential's cell as it was.", "The energies of the metals with a U, and of O₂, F₂ and Cl₂, each have a shift that is fitted to measured formation enthalpies.", "The density takes Pu's mass number as 244.", "A label such as Li1 counts that element's sites, in the structure's order.", "The formation energy is relative to bcc Li, fcc Ag, Pu's fitted energy and Cl₂'s fitted energy.", "Our list of phases has no other structure of this formula, so none was compared.", "The moments on plutonium are the spins alone, without the orbital moment, which opposes the spin and is usually as large or larger. The real moments on plutonium, and their order, may be quite different, or they may vanish. With five 5f electrons plutonium's real moment is about 1 μB at most, and with six it is zero, so a larger spin here doesn't mean a larger real moment.", "Plutonium has no stable isotope, so this crystal is radioactive.", "The formation energy isn't corrected for spin–orbit coupling.", "In our tests on NpO₂ and PuO₂, the gap in r²SCAN+U was 0.9 to 1.4 eV too narrow (against the measured gaps in McCleskey et al., J. Appl. Phys. 113, 013515, 2013).", "With spin–orbit coupling a gap in r²SCAN+U is usually too narrow, so it needn't be nearer the real one than the gap without.", "r²SCAN+U can choose the wrong magnetic order, or give one to a crystal that really has none."], "caution": "Some of these results are doubtful; see the notes after them.", "structure": {"cell": {"a": 6.682, "c": 18.083}, "sites": [["Li", "3a", 0, 0, 0], ["Li", "3a", 0, 0, 0.4919], ["Ag", "3a", 0, 0, 0.2065], ["Pu", "3a", 0, 0, 0.6934], ["Cl", "9b", 0.0078, 0.6328, 0.2599], ["Cl", "9b", 0.0111, 0.3711, 0.76]], "relaxed_in": "r²SCAN+U (U = 1 eV on Pu)", "before_relaxation": {"source": "a calculated one from the Alexandria database", "space_group": "R3", "cell": {"a": 6.698, "c": 18.472}, "sites": [["Li", "3a", 0, 0, 0], ["Li", "3a", 0, 0, 0.4915], ["Ag", "3a", 0, 0, 0.2041], ["Pu", "3a", 0, 0, 0.69], ["Cl", "9b", 0.0105, 0.6341, 0.259], ["Cl", "9b", 0.0115, 0.364, 0.7591]]}}, "values": {"formation_energy_eV_per_atom": -1.9, "energy_above_hull_meV_per_atom": 34, "band_gap_eV": 2.02, "gap_is_direct": true, "least_direct_gap_eV": 2.02, "density_g_per_cm3": 4.12, "volume_Å3_per_atom": 23.31, "magnetic_order": "ferromagnetic", "kind_of_order_is_decided_in_this_method": false, "net_moment_μB_per_formula_unit": 5.0, "band_gap_with_spin_orbit_eV": 1.87, "dimensions_of_bonding": 3, "is_polar": true, "nearest_neighbours_Å": {"Li–Cl": 2.48, "Ag–Cl": 2.66, "Pu–Cl": 2.72}, "neighbours": {"Li1": "6 Cl (3 at 2.53 and 3 at 2.67 Å) [LiCl₆ octahedron, angles 84 to 95°]", "Li2": "6 Cl (3 at 2.48 and 3 at 2.77 Å) [LiCl₆ octahedron, uneven bonds, angles 81 to 99°]", "Ag": "6 Cl (3 at 2.66 and 3 at 2.91 Å) [AgCl₆ octahedron, angles 76 to 108°]", "Pu": "6 Cl (3 at 2.72 and 3 at 2.75 Å) [PuCl₆ octahedron, angles 81 to 102°]", "Cl1": "2 Li at 2.53 and 2.77 Å, 1 Ag at 2.66 Å and 1 Pu at 2.75 Å", "Cl2": "2 Li at 2.48 and 2.67 Å, 1 Pu at 2.72 Å and 1 Ag at 2.91 Å"}, "shortest_distances_of_other_pairs_Å": {"Li–Pu": 3.64, "Li–Ag": 3.73}, "lowest_mixture_of_other_formulas": [{"formula": "LiCl", "space_group": "Fm-3m", "share_of_atoms": 0.4, "formation_energy_eV_per_atom": -2.059, "structure_is_from": "the Materials Project"}, {"formula": "PuCl3", "space_group": "P6_3/m", "share_of_atoms": 0.4, "formation_energy_eV_per_atom": -2.461, "structure_is_from": "the Materials Project"}, {"formula": "AgCl", "space_group": "Fm-3m", "share_of_atoms": 0.2, "formation_energy_eV_per_atom": -0.63, "structure_is_from": "the Materials Project"}], "energy_above_that_mixture_meV_per_atom": 34}, "notes_on_the_results": {"notes": ["The lowest orders that were compared lie within 1 meV per magnetic atom of each other, so in this method the crystal would order only below about 10 K, if at all, unless other pairs of spins couple more strongly.", "Through its 6 Cl, Li1 shares a face with 1 Ag, edges with 3 Pu, and corners with 6 Li (Li–Cl–Li 138 to 141°) and 3 Ag. Through its 6 Cl, Li2 shares a face with 1 Pu, edges with 3 Ag, and corners with 6 Li (Li–Cl–Li 138 to 141°) and 3 Pu. Through its 6 Cl, Ag shares a face with 1 Li, edges with 3 Li, and corners with 3 Li and 6 Pu. Through its 6 Cl, Pu shares a face with 1 Li, edges with 3 Li, and corners with 3 Li and 6 Ag.", "The magnetic order is undecided, since the lowest states are too close to rank with confidence.", "An order of the f orbitals strains the crystal by up to 0.3% and shifts atoms by up to 0.04 Å, which is averaged out in the structure that is given. Before that averaging, Pu has 6 Cl at 2.71 to 2.76 Å.", "Occupations of the f shells' natural orbitals, out of 1 for each spin, with U = 1 eV on Pu: Pu, majority 1.00, 0.99 × 4, 0.07, 0.06 and minority 0.04 × 2, 0.03, 0.02 × 2, 0.01, 0.00. These 5f orbitals are found without spin–orbit coupling, which would mix them, so the real states are combinations of them.", "The electrons with a U may settle in several states, and this is the lowest that a search found in this cell. The orbitals with a U have less symmetry than the starting structure, and the atoms were free to follow.", "The band gap is direct, at the zone-boundary point k = (0, 0.5, 1). Both edges of the gap belong to the majority spin. The conduction bands are as low at a point near k = (0.38, −0.16, 0.02), to within 0.01 eV. Here k is in the reciprocal axes of the conventional cell."]}, "run_times": {"relaxation_and_ground_state": ["The learned potential PET-OMat, first guess at the structure, which DFT may not use (10 atoms): 11 s on 4 vCPUs (AMD EPYC).", "r²SCAN+U single point, 10 runs (10 atoms, spin-polarised): from 50 s (3×3×3 k-mesh, light settings) to 5.5 min (48 k-points) on 4 vCPUs (Intel Xeon), summing to 15 min.", "r²SCAN+U single point, 8 runs (20 atoms, spin-polarised): from 18 s (24 k-points, light settings) to 3.0 min (108 k-points) on 16 vCPUs (Intel Xeon), summing to 7.5 min.", "r²SCAN+U search for the lowest filling of the orbitals, 3 runs (10 atoms, spin-polarised, light settings): from 39 s (12 k-points) to 2.2 min (16 k-points) on 4 vCPUs (Intel Xeon), summing to 4.3 min.", "r²SCAN+U relaxation, 5 runs (10 atoms, spin-polarised): from 3.6 min (50 k-points, 9 steps) to 8.0 min (48 k-points, 14 steps) on 16 vCPUs (Intel Xeon), summing to 25 min.", "r²SCAN+U single point with band energies, 2 runs (10 atoms, 216 k-points, spin-polarised): 53 s (bands at 116 k-points) and 2.5 min (bands at 44 k-points) on 16 vCPUs.", "r²SCAN+U single point with band energies (10 atoms, 3×3×3 k-mesh, bands at 21 k-points, spin-polarised): 1.7 min on 4 vCPUs (Intel Xeon).", "r²SCAN+U+SOC single point with band energies, 2 runs (10 atoms, 3×3×3 k-mesh): 4.0 min (bands at 21 k-points) and 10 min (with a search for the band edges over many further k-points) on 16 vCPUs (Intel Xeon).", "Together these used 15 vCPU-hours."]}}